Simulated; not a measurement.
{"formula": "Y2Co2Zn15", "space_group": "R-3m", "property": "electric field gradients and quadrupole couplings", "method": {"name": "r²SCAN", "program": "dft", "known_error": "In our tests on 74 crystals, none a known magnet or with a U, 83 quadrupole couplings lay typically 10% from the measured ones, but small ones can be far off, and in four salts with nearly degenerate d orbitals Fe's Mössbauer splittings were mostly 1.6 to 3 times too large."}, "notes": ["The gradients are for atoms at rest. Vzz is the tensor's principal value of largest size. A coupling is the size of eQVzz/h, for the isotope's tabulated quadrupole moment Q (Stone, IAEA, INDC(NDS)-0833, 2021). A site's number counts its element's sites in the structure's order.", "The remaining notes are on the crystal's structure and ground state.", "r²SCAN puts the magnetic metals Cr, Fe and Co too low in energy beside many of their compounds, so one that has been made can seem unstable, most of all where that element is among its competing phases.", "r²SCAN can give a metal moments that are too large, or that the real one lacks, and can choose the wrong order."], "caution": "Some of these results are doubtful; see the notes after them.", "values": {"sites": {"Y": {"Vzz_1e21_V_per_m2": -0.96, "asymmetry": 0.1}, "Co": {"Vzz_1e21_V_per_m2": 0.54, "asymmetry": 0.27, "Vzz_axis": "towards a neighbouring Co", "isotope": "59Co", "quadrupole_coupling_size_MHz": 5.45, "highest_NQR_line_MHz": 1.16}, "Zn1": {"Vzz_1e21_V_per_m2": 2.31, "asymmetry": 0.86, "isotope": "67Zn", "quadrupole_coupling_size_MHz": 6.8, "highest_NQR_line_MHz": 1.84}, "Zn2": {"Vzz_1e21_V_per_m2": 1.71, "asymmetry": 0.7, "isotope": "67Zn", "quadrupole_coupling_size_MHz": 5.04, "highest_NQR_line_MHz": 1.4}, "Zn3": {"Vzz_1e21_V_per_m2": 1.86, "asymmetry": 0.54, "isotope": "67Zn", "quadrupole_coupling_size_MHz": 5.5, "highest_NQR_line_MHz": 1.57}}}, "structure": {"cell": {"a": 8.795, "c": 12.821}, "sites": [["Y", "6c", 0, 0, 0.3326], ["Co", "6c", 0, 0, 0.0942], ["Zn", "9d", 0.5, 0, 0.5], ["Zn", "18f", 0.2846, 0, 0], ["Zn", "18h", 0.1659, 0.8341, 0.4845]], "relaxed_in": "r²SCAN", "starting_structure": "a calculated one from the Alexandria database"}, "ground_state": {"method": "r²SCAN", "program": "dft", "energy_above_hull_meV_per_atom": 43, "magnetic_order": "antiferromagnetic"}, "notes_on_the_results": {"notes": ["At Co, a coarser mesh of k-points changes the gradient by 9%.", "By Löwdin's projections, Co's d orbitals hold 7.96 electrons, and dxy + dx²−y² − (dxz + dyz)/2 − dz² is +0.11, with z along the axis of Vzz. These counts move charge from anions to cations, so they compare only between sites with like neighbours, and to about 0.03 electron. A positive imbalance makes Vzz more positive, but uneven p orbitals, which aren't counted, often outweigh it.", "At Y, Zn1, Zn2 and Zn3, a coarser mesh of k-points may change the gradient by up to a quarter, or by 0.04 × 10²¹ V/m² where it is small.", "The gradients are those of the magnetic state, whose order, uneven filling of the orbitals or slight distortion can give a site a gradient or an asymmetry that the structure's symmetry forbids. Where it makes a site's atoms differ, the largest is given. Vzz runs from −2.28 to +2.31 at Zn1 and from +1.50 to +1.71 at Zn2. An NQR line leaves out the hyperfine field of that order, which would split it.", "Where the asymmetry is near 1, Vzz's sign and axis say little.", "The remaining notes are on the crystal's structure and ground state.", "In its magnetic order, a distortion shifts atoms by up to 0.01 Å, which is averaged out in the structure that is given."]}, "run_times": {"this_property": ["r²SCAN single point with electric field gradients, 2 runs (38 atoms, spin-polarised): 1.7 min (192 k-points) and 2.1 min (120 k-points) on 16 vCPUs.", "r²SCAN single point (38 atoms, 200 k-points, spin-polarised): 3.0 min on 16 vCPUs (AMD EPYC).", "Together these used 1.8 vCPU-hours."]}}